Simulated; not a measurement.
{"formula": "CaGe7N10", "space_group": "Pc", "property": "orbital make-up of the electronic states", "method": {"name": "r²SCAN, with Löwdin's projections of the states", "program": "our DFT code", "known_error": "In our tests on 61 crystals, our DFT code and VASP agreed within 0.05 eV on a centre and 1 point on a share nine times in ten, but another choice of orbitals often changes a share by 10 to 60% of itself, and typically moves a centre by 0.1 eV, or by 0.3 for an early metal's d and 0.7 for a metal's p."}, "notes": ["Our DFT code projects the states on free atoms' orbitals, made orthogonal by Löwdin's method, and our own script averages over energy, so counts and shares are approximate.", "A shell's centre is the mean energy of the middle 80% of its filled states, over all its element's atoms, and its marks are the means around their 10% and 90% points. Its count includes its share of the bonds, so a formally empty shell has one too.", "What a shell has below the lowest energy that is counted, as in the 2s bands of N, O and F, is left out, so its count can be short.", "Energies are from the valence-band top, and states are counted down to −12 eV, or −17 for Ge 4s. A shell may have gaps between its marks, so its centre is a mean and needn't be a level. Weight in a distant band can pull a mark far out, and the centre too.", "The shares of the highest filled and the lowest empty state are means over any states that are degenerate with them. Those within 0.3 eV can differ, since a flatter band nearby can outweigh that state.", "The empty d shell of Ca is projected on for the shares, and not for the counts.", "The d shell of Ca is wide enough to take in part of the neighbours' states, so its weight in the filled states can be too high.", "The remaining notes are on the crystal's structure and ground state.", "The gap in r²SCAN is typically 20 to 30% too narrow, by our tests."], "caution": "Some of these results are doubtful; see the notes after them.", "values": {"filled_shells": {"Ge 4s": {"electrons_per_atom": 0.8, "centre_eV": -9.93, "lower_mark_eV": -16.3, "upper_mark_eV": -5.2}, "Ge 4p": {"electrons_per_atom": 1.2, "centre_eV": -4.42, "lower_mark_eV": -7.2, "upper_mark_eV": -2.0}, "N 2p": {"electrons_per_atom": 4.4, "centre_eV": -2.97, "lower_mark_eV": -7.3, "upper_mark_eV": -0.5}}, "shares_within_0.3_eV_of_the_valence_band_top_percent": {"N 2p": 92, "Ge 4p": 3, "Ca 3d": 2, "the rest": 3}, "shares_within_0.3_eV_of_the_conduction_band_bottom_percent": {"Ge 4s": 31, "N 2p": 8, "Ge 4p": 2, "Ca 3d": 1, "the rest": 58}, "shares_of_the_highest_filled_state_percent": {"N 2p": 93, "Ge 4p": 3, "Ca 3d": 1, "the rest": 3}, "shares_of_the_lowest_empty_state_percent": {"Ge 4s": 32, "N 2p": 4, "Ge 4p": 1, "Ca 3d": 1, "the rest": 62}}, "structure": {"cell": {"a": 7.145, "b": 7.166, "c": 10.172, "beta": 105.13}, "sites": [["Ca", "2a", -0.0035, 0.0147, -0.0012], ["Ge", "2a", 0.0508, 0.3745, 0.8215], ["Ge", "2a", 0.237, 0.3652, 0.141], ["Ge", "2a", 0.3568, 0.0271, 0.8076], ["Ge", "2a", 0.4147, 0.3696, 0.4454], ["Ge", "2a", 0.5533, 0.025, 0.1145], ["Ge", "2a", 0.6032, 0.3764, 0.7502], ["Ge", "2a", 0.7888, 0.3939, 0.0593], ["N", "2a", 0.0149, 0.3718, 0.0003], ["N", "2a", 0.1327, 0.1394, 0.8063], ["N", "2a", 0.1941, 0.4148, 0.3088], ["N", "2a", 0.3264, 0.1256, 0.1525], ["N", "2a", 0.4023, 0.4591, 0.6108], ["N", "2a", 0.4455, 0.1182, 0.4608], ["N", "2a", 0.583, 0.1252, 0.7697], ["N", "2a", 0.6141, 0.4965, 0.9094], ["N", "2a", 0.7607, 0.153, 0.1016], ["N", "2a", 0.8214, 0.4195, 0.6914]], "relaxed_in": "r²SCAN", "starting_structure": "a calculated one from the Alexandria database"}, "ground_state": {"method": "r²SCAN", "program": "our DFT code", "energy_above_hull_meV_per_atom": 75, "magnetic_order": "none"}, "notes_on_the_results": {"notes": ["The rest of the states lies in shells that aren't named, such as most elements' outer s, or in no orbital, as between the atoms. At the conduction-band bottom it is so large that the named shells are a poor description. Most metals' empty p shells aren't projected on, so their neighbours' counts and shares take in part of that weight."]}, "run_times": {"this_property": ["Our DFT code, r²SCAN single point with density of states, 2 runs (36 atoms, 48 k-points, 384-point k-mesh for the density of states): 3.9 to 5.6 min each on 16 vCPUs.", "Of these, the runs added for the analysis of the shells (methods run: r²SCAN) used 63 vCPU-minutes.", "Of these, the runs added for the analysis of the band edges (methods run: r²SCAN) used 90 vCPU-minutes.", "A calculation may also rest on runs that weren't added for it."]}}